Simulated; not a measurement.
{"formula": "TiP2S6", "space_group": "R3", "property": "second-order optical susceptibility", "method": {"name": "r²SCAN perturbation theory to third order, for the electrons at low frequency with the ions held, on the structure from r²SCAN+rVV10", "program": "The DFT code, with our own scripts for the figures over directions", "known_error": "In our tests on CdTe, ZnGeP₂, GaAs and ZnO, whose gaps in r²SCAN are under 1.5 eV, the largest entries were 1.2, 1.2, 1.35 and 3.2 times those measured with infrared light (ZnO's by Zu et al., arXiv:2304.14532), and a smaller entry was far rougher."}, "notes": ["The response has local fields but no excitons, and keeps r²SCAN's own gap, which is about 1.5 eV on its k-mesh, though a mesh can miss the band edges.", "d is half of χ⁽²⁾, in Voigt's notation with x along a and z along c. Symmetry, and Kleinman's at low frequency, gives the entries that aren't listed, and all change sign in the inverted crystal.", "A powder's d is Kurtz and Perry's root mean square over orientations, which ignores phase matching. The largest d is a size, without its sign.", "The remaining notes are on the crystal's structure and ground state.", "The gap in r²SCAN+rVV10 is typically 20 to 30% too narrow, by our tests."], "values": {"powder_d_pm_per_V": 25.5, "largest_d_with_pump_and_harmonic_polarised_alike_pm_per_V": 37.0, "light_polarised_for_that_d": "at θ = 88° from z and φ = 30° from x", "d_pm_per_V": {"d22": 37.0, "d31": -1.37, "d33": 1.22, "d11": 0.45}, "refractive_indices_for_light_polarised": {"across c": 2.932, "along c": 2.29}, "miller_ratio_pm_per_V": 0.094}, "structure": {"cell": {"a": 6.004, "c": 19.084}, "sites": [["Ti", "3a", 0, 0, 0], ["P", "3a", 0, 0, 0.2764], ["P", "3a", 0, 0, 0.3897], ["S", "9b", 0.0105, 0.3701, 0.7501], ["S", "9b", 0.0117, 0.6396, 0.5829]], "relaxed_in": "r²SCAN+rVV10", "starting_structure": "a calculated one from the Alexandria database"}, "ground_state": {"method": "r²SCAN+rVV10", "program": "dft", "energy_above_hull_meV_per_atom": 0, "magnetic_order": "none"}, "notes_on_the_results": {"notes": ["Miller's ratio is the powder's d over the cube of the mean linear susceptibility. The run bounds its own numerical error at 0.01 pm/V in an entry of d."]}, "run_times": {"this_property": ["r²SCAN DFPT Raman tensors and χ⁽²⁾ with their ground state (9 atoms, 4×4×4 k-mesh, further k-points of its own for the field's response): 1.8 min on 16 vCPUs (Intel Xeon)."]}}